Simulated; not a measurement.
{"formula": "NaHf2(AsO4)3", "space_group": "R-3c", "property": "point defect", "of": {"defect": "As vacancy"}, "method": {"name": "r²SCAN supercell at one k-point, searched from several starting structures in PBEsol, corrected for its size, and set against HSE06's band edges", "program": "VASP 6.6.1, with our DFT code for the band edges and the permittivity, and pydefect 0.10.1 for the correction"}, "notes": ["Charges from +3 to −5 were calculated, in a supercell of 108 atoms whose images lie 9.3 Å apart. There, at one mean-value k-point, away from Γ, VASP relaxed 39 defect structures with PBEsol, and then, with r²SCAN, the best at each charge that the defect held. A relaxation stops, often at its first step in the second functional, once it is predicted to gain under 4 meV more in the first or 8 meV in the second, and that gain is counted. One that runs out of steps may have up to 50 meV left. The size correction (after Kumagai and Oba) uses a static permittivity of 8.4 to 9.5 by axis.", "Only the nearest neighbours are listed, so longer bonds may be left out.", "The remaining notes are on the crystal's structure and ground state.", "The gap in r²SCAN is typically 20 to 30% too narrow, by our tests."], "caution": "Some of these results are doubtful; see the notes after them.", "structure": {"cell": {"a": 9.168, "c": 22.932}, "sites": [["Na", "6b", 0, 0, 0], ["Hf", "12c", 0, 0, 0.1426], ["As", "18e", 0.2909, 0, 0.25], ["O", "36f", 0.0111, 0.1923, 0.1902], ["O", "36f", 0.0227, 0.1838, 0.9166]], "relaxed_in": "r²SCAN", "starting_structure": "a calculated one from the Materials Cloud three-dimensional crystals database, as copied in the data set Massive Atomic Diversity"}, "values": {"stable_charges": null, "transition_levels": null, "formation_energy_with_fermi_level_at_valence_band_top_eV": null, "formation_energy_with_fermi_level_in_mid_gap_eV": null}, "ground_state": {"method": "r²SCAN", "program": "our DFT code", "energy_above_hull_meV_per_atom": 0, "magnetic_order": "none"}, "notes_on_the_results": {"notes": ["The band edges are HSE06's, by our DFT code, 6.2 eV apart. Aligned by the mean electrostatic potential, HSE06's valence-band top lies 0.82 eV below r²SCAN's, and its conduction-band bottom 0.43 eV above r²SCAN's, whose gap is 4.95 eV with the supercell's settings. These values leave out spin–orbit coupling, which hardly changes the ground state's gap. Unless it is said below, a deep level stays put while those edges move, so its depth changes by that edge's shift.", "The defect's levels aren't settled, since at a charge of −3 and −5 a run didn't finish or didn't settle.", "The study goes on without counting those runs of the defect, so none of the numbers below is settled. That leaves no calculated state at a charge of −5, though one there may be stable. It may lie far lower, so any formation energy below may be far too high, and any charge beyond those that were calculated is a guess. As the Fermi level rises through the gap, the defect's charge goes from +2 to 0, then −1, then −3. (+2/0) lies 1.99 eV above the valence-band top and 4.20 eV below the conduction-band bottom. It takes more than one electron at once (negative U), and there the charge +1 lies 0.15 eV higher. (0/−1) lies 3.29 eV above the valence-band top and 2.91 eV below the conduction-band bottom. (−1/−3) lies 3.48 eV above the valence-band top and 2.72 eV below the conduction-band bottom. It takes more than one electron at once (negative U), and there the charge −2 lies 0.28 eV higher.", "At a charge of −3, one Na atom nearby moves 2.5 Å towards the site, and then has 3 O at 2.22 to 2.32 Å, and two O have formed a bond of 1.41 Å. At a charge of −1, one O atom nearby moves 1.8 Å, and then has 2 Hf at 2.02 Å, while one other O atom moves 1.8 Å towards the site, and 3 atoms have between them formed 2 O–O bonds of 1.44 Å. At a charge of 0, with one unpaired electron and 97% of the atoms' spin on three O, one O atom nearby moves 2.5 Å, into the empty site, and then has 2 O at 1.37 Å, while one other O atom moves 1.8 Å. At a charge of +2, with one unpaired electron and 97% of the atoms' spin on four O, one O atom nearby moves 2.9 Å, into the empty site, and then has 1 O at 1.29 Å, while one other O atom moves 1.8 Å, and 4 atoms have between them formed 2 O–O bonds of 1.29 Å.", "Formation energy, not settled: 6.97 eV with the Fermi level in mid-gap (2.98 eV at the valence-band top and −1.37 eV at the conduction-band bottom), under the conditions of growth that favour the defect most, with a chemical potential, counted from the element at 0 K, of −2.28 eV for As, in equilibrium with O₂ gas at 1000 K and 1 bar, solid HfO₂ from the Materials Project and solid NaHfO(AsO₄) from Alexandria. Under the conditions that favour it least, it costs 1.91 eV more. Where the energy is below zero, the defect would form until it had moved the Fermi level.", "At a charge of −3 the defect can capture a hole from the valence-band top, which frees 3.20 eV. Its luminescence isn't settled, since its levels aren't, so these numbers are only for information. The atoms then move, by 3.9 amu^½ Å in mass-weighted distance, and give 1.18 eV to phonons, so the emission peaks at 2.01 eV. Of that relaxation, 0.31 eV is the correction for the cell's size, mostly for the ions' polarisation beyond it. The motion and its forces are only those within the cell. By the forces that set off that motion, the phonons' mean energy is 62 meV, and so the Huang–Rhys factor is 19. That makes the band 0.64 eV wide at half its height in the cold, and 0.70 eV at 300 K. The two states' parabolas cross 0.86 eV up, which is the classical barrier to capture without light. Any error in HSE06's gap passes into these energies. This capture is at the level (−2/−3), 3.20 eV above the valence-band top and 3.00 eV below the conduction-band bottom. That isn't among the levels above, since the state at a charge of −2 misses being stable by 0.28 eV where it comes nearest. In that state, with one unpaired electron and 81% of the atoms' spin on two O, one Na atom nearby moves 2.3 Å towards the site, and then has 5 O at 2.27 to 2.73 Å, and two O have formed a bond of 1.34 Å.", "At a charge of +3, +1, −1, −2, −3 and −5 at least one starting structure didn't settle, or rearranged the whole cell, and is left out. At a charge of −3 or above, the vacancy's holes can bond the anions around it in many ways. So further starting structures brought those anions together, or moved one towards the empty site. The most promising new structures, if any, were also relaxed in r²SCAN, and count where it finds them clearly lower. A still lower one isn't ruled out."], "on_the_method": {"known_error": "This sort of defect wasn't checked systematically, but donors' levels deeper than 0.1 eV were 0.4 eV from measured ones on average, and anion vacancies' 0.6 eV; formation energies were 0.5 eV off for Schottky and Frenkel pairs, nearly all in halides, and a like calculation of neutral oxygen vacancies was 0.8 eV off."}}, "run_times": {"this_property": ["Our DFT code, HSE06 single point (36 atoms, 2×2×2 k-mesh): 71 s on 16 vCPUs (AMD EPYC).", "Our DFT code, r²SCAN single point with band energies (36 atoms, 50 k-points, bands at 4 k-points): 10 s on 16 vCPUs (AMD EPYC).", "Our DFT code, r²SCAN DFPT Γ-point phonons, permittivity and Born charges with their ground state (36 atoms, 16 k-points, further k-points of its own for the field's response): 96 s on 16 vCPUs (AMD EPYC).", "pydefect, finite-size charge corrections, 30 runs: 2 to 4 s each on 4 vCPUs, summing to 69 s.", "Its runs, timed or not, include those on the perfect crystal, and any on an element, but not those behind its hull of competing phases."]}}